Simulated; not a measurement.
{"formula": "Sm3MnAlS7", "space_group": "P6_3", "property": "surface energy and band edges", "of": {"face": "(1 0 -1 1)", "terminations": ["S, with S at 0.21 Å beneath it as cut", "S, with Sm at 0.36 Å beneath it as cut"]}, "method": {"name": "r²SCAN on a slab", "program": "our DFT code"}, "notes": ["The cut isn't flat, but goes round some atoms.", "The slab's two sides differ, so its energy and stress are their means, and any pair of numbers is in the order of the terminations.", "The slab is bare and stoichiometric. A learned potential (PET-OMat) chose its cut.", "The remaining notes are on the crystal's structure and ground state.", "Sm is calculated as trivalent, with its 4f electrons held in the core, so their moment and levels are left out. Its PAW file is pslibrary's, regenerated with an added f projector that was set by agreement with VASP.", "Sm's empty 4f level may really lie below the conduction band, and narrow the gap.", "r²SCAN can choose the wrong magnetic order, or give one to a crystal that really has none."], "caution": "Some of these results are doubtful; see the notes after them.", "values": {"mean_surface_energy_J_per_m2": null, "ionisation_energy_eV": null, "electron_affinity_eV": null}, "structure": {"cell": {"a": 9.856, "c": 6.156}, "sites": [["Sm", "6c", 0.15, 0.3784, 0], ["Mn", "2a", 0, 0, 0.3104], ["Al", "2b", "1/3", "2/3", 0.4221], ["S", "2b", "1/3", "2/3", 0.784], ["S", "6c", 0.0954, 0.5745, 0.2715], ["S", "6c", 0.0991, 0.2397, 0.5751]], "relaxed_in": "r²SCAN", "starting_structure": "a calculated one from the Materials Project", "slab": {"atoms": 120, "thickness_A": 25.0, "surface_cell": {"a": 9.86, "b": 11.62, "gamma": 64.9}}}, "ground_state": {"method": "r²SCAN", "program": "our DFT code", "energy_above_hull_meV_per_atom": 0, "magnetic_order_without_4f_moments": "antiferromagnetic"}, "notes_on_the_results": {"notes": ["Those differ slightly, which adds to the error of any difference between the runs, and can by itself fail a check.", "As cut, the slab has an electric field inside, from a polar cut or from charge that passes between its sides, and it wasn't relaxed. Another termination of this face needn't have one. Such a field tilts a slab's levels, and makes its energy depend on its thickness. So its figures are unreliable, and none is given as a value.", "The cut breaks 9.6 Sm–S (2.80 to 3.03 Å), 2.9 Mn–S (2.62 Å) and 1.0 Al–S (2.23 Å) bonds per nm², besides 1.9 Sm–Mn (3.46 Å) and 1.0 Mn–Mn (3.08 Å) contacts, for the two new faces together.", "The remaining notes are on the crystal's structure and ground state.", "Without a U, the gap in r²SCAN of a compound with moments on an open d shell can be several times too narrow."], "on_the_method": {"known_error": "None applies, since it gives no value."}}, "run_times": {"this_property": ["The learned potential PET-OMat, first guess at the structure, which DFT may not use (24 atoms): 12 s on 4 vCPUs (Intel Xeon).", "The learned potential PET-OMat, screening and relaxations of candidate slabs, 6 runs: from 67 s (at most 96 atoms, 1 face) to 3.5 min (at most 96 atoms, 13 faces) on 16 vCPUs, summing to 12 min.", "Our DFT code, r²SCAN single point, 21 runs (spin-polarised): from 9 s (24 atoms, 36 k-points) to 9.8 min (120 atoms, 6 k-points, cell with vacuum) on 16 vCPUs, summing to 71 min.", "Our DFT code, r²SCAN single point, 2 runs (120 atoms, 30 k-points, spin-polarised, cell with vacuum): 28 to 40 min each on 32 vCPUs.", "Our DFT code, r²SCAN relaxation in a fixed cell, 6 runs (spin-polarised, cell with vacuum): from 1.9 min (48 atoms, 6 k-points, 6 steps) to 4.6 min (120 atoms, 3 k-points, 6 steps) on 16 vCPUs (Intel Xeon), summing to 19 min.", "Our DFT code, r²SCAN single point with band energies, 4 runs (spin-polarised): from 19 s (24 atoms, 36 k-points, bands at 1 k-point) to 18 min (120 atoms, 8 k-points, bands at 17 k-points, cell with vacuum) on 16 vCPUs, summing to 30 min.", "Our DFT code, HSE06 single point with band energies (24 atoms, 36 k-points, bands at 2 k-points, spin-polarised): 10 min on 16 vCPUs (AMD EPYC).", "Our DFT code, HSE06 single point (48 atoms, 4 k-points, spin-polarised, cell with vacuum): 34 min on 16 vCPUs (AMD EPYC).", "Our DFT code, HSE06 single point, 2 runs (72 atoms, 2 k-points, spin-polarised, cell with vacuum): 26 to 45 min each on 32 vCPUs.", "Our DFT code, r²SCAN single point, 2 runs (72 atoms, spin-polarised, cell with vacuum): 10 min (9 k-points) and 15 min (36 k-points) on 16 vCPUs (Intel Xeon).", "Together these used 128 vCPU-hours.", "These runs were for 8 cuts of its faces together."]}}